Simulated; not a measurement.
{"formula": "Na3Sc2AlSe6", "space_group": "C2/m", "property": "refractive index and optical absorption", "method": {"name": "r²SCAN by independent particles, moved to HSE06's gap, without excitons, local fields, phonons or spin–orbit coupling", "program": "dft", "known_error": "In our tests on 54 crystals with direct gaps over 1.2 eV, it missed the refractive index measured below the gap by 3% on average, while Abbe numbers were about a quarter too high, and absorption near the edge was often only half the measured."}, "notes": ["The onsets share the error of HSE06's gap. In our tests on 150 semiconductors to which it gave 1 to 4 eV, HSE06 missed the measured gap by 0.3 eV on average, and was up to about 1 eV too narrow in ionic ones.", "The remaining notes are on the crystal's structure and ground state.", "The gap in r²SCAN is typically 20 to 30% too narrow, by our tests."], "caution": "Some of these results are doubtful; see the notes after them.", "values": {"refractive_index_at_long_wavelengths": 2.48, "electronic_permittivity": 6.14, "refractive_index_at_589_nm": 2.7, "refractive_index_at_589_nm_by_polarisation": {"perpendicular to the ab plane": 2.48, "along b": 2.8, "along a": 2.8}, "birefringence_at_long_wavelengths": 0.202, "birefringence_at_589_nm": 0.324, "abbe_number": null, "onset_of_direct_absorption_at_1_per_μm_eV": 2.68, "onset_above_band_gap_eV": 0.53, "onset_of_direct_absorption_at_10_per_μm_eV": 3.04, "direct_absorption_at_589_nm_per_μm": 0, "efficiency_of_an_ideal_solar_cell_0.5_μm_thick_by_direct_absorption_percent": 6.9}, "structure": {"cell": {"a": 6.718, "b": 11.64, "c": 7.227, "beta": 108.09}, "sites": [["Na", "2a", 0, 0, 0], ["Na", "4g", 0, 0.3306, 0], ["Sc", "4h", 0, 0.1663, 0.5], ["Al", "2d", 0, 0.5, 0.5], ["Se", "4i", 0.2521, 0, 0.7138], ["Se", "8j", 0.2314, 0.3399, 0.7143]], "relaxed_in": "r²SCAN", "starting_structure": "a calculated one from the Alexandria database"}, "ground_state": {"method": "r²SCAN", "program": "dft", "energy_above_hull_meV_per_atom": 36, "magnetic_order": "none"}, "notes_on_the_results": {"notes": ["Every transition is moved up by 0.54 eV, which makes the least direct gap 2.68 eV, as in HSE06. The band gap in HSE06 is 2.15 eV, and without phonons nothing is absorbed between the two.", "The transition across r²SCAN's least direct gap, at Γ, is allowed: its Kane energy 2|p|²/m is 2.26 eV, as a mean over polarisations. That is summed over the 2 transitions within about 0.03 eV of the lowest.", "Some polarisation reaches 1 per μm at 2.68 eV, and at 2.94 eV all of them do, a spread of 0.26 eV. The first polarisation lies along a and the last perpendicular to the ab plane, 88° apart.", "Up to 10 eV, the mean ε₂, smoothed by 0.1 eV, has peaks of 4.4 at 3.2 eV, 6.0 at 3.7 eV, 7.4 at 5.2 eV and 7.7 at 6.4 eV.", "The mean index rises by 0.2621 from 656 to 486 nm, for an Abbe number of 6.5, which doesn't count, since the crystal absorbs at or near those wavelengths.", "Sunlight (AM1.5G) offers 11.5 mA/cm² above the band gap of 2.15 eV, of which a film 500 nm thick on a mirror, with no reflection at its front, absorbs 4.1 by direct transitions. With only the radiative loss of a perfect absorber with that gap, a film's efficiency would be 6.9%. With so indirect a gap a real film also absorbs with a phonon's help, as silicon does, and could be far more efficient.", "Spin–orbit coupling, which is left out, narrows the least direct gap by 0.15 eV, and may move the onsets by as much."]}, "run_times": {"this_property": ["HSE06 single point with band energies (12 atoms, 36 k-points, bands at 7 k-points): 38 s on 16 vCPUs (Intel Xeon).", "r²SCAN single point with independent-particle optics (12 atoms, 80 k-points, 135 bands, k·p interpolation between the k-points): 2.1 min on 4 vCPUs (Intel Xeon).", "r²SCAN single point with independent-particle optics (12 atoms, 80 k-points, 1 k-point for the optics, 31 empty bands): 37 s on 4 vCPUs (Intel Xeon).", "Together these used 21 vCPU-minutes."]}}